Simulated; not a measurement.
{"material": "amorphous B₅₆La₂₆Si₁₈ oxide", "family": "silicate glasses and oxynitrides", "design": {"base": "B", "second": "Si", "second_percent": 18, "third": "La", "third_percent": 26, "fourth": null, "fourth_percent": 0, "nitrogen": 0}, "nominal_atomic_percent": {"B": 21.62, "La": 10.04, "O": 61.39, "Si": 6.95}, "method": "One cell of this glass, which learned potentials quenched from the melt and DFT then relaxed. One cell's values scatter about the glass's. Springs kept the hot anions from pairing. So fast a quench leaves more disorder than a real glass has, and the composition may really crystallise or unmix. VASP then calculated the cells in r²SCAN+rVV10 at one k-point, without spin. A cell counts as relaxed if no force is over 0.15 eV/Å. A learned potential proposes how the ions follow a strain or a field, and directions in which it slides are pinned. That can leave one cell's modulus a fifth too high. The moduli are Voigt's averages, an upper bound. Neighbours are counted within 1.32 times the cation's usual distance to its three nearest anions, and their means are over the cations. The mean bond length averages each kind of bond's median. The formation energy is from the elements' crystals and molecules, whose runs had their own cutoff and k-meshes, with no correction. The electrons' responses are plain r²SCAN's. The spectrum is of independent electrons on a finer mesh, with the empty bands raised by HSE06's shift. Tauc's line is fitted where α is 30,000 to 200,000 per cm, and no gap is given where it ends well below the cells' lowest transitions. The index is at 633 nm, from ε∞ in a finite field, with that spectrum's dispersion.", "check_against_measurements": {"summary": "Against measurements on dense films and bulk glasses of oxides and oxynitrides, this method's mean error, and its root-mean-square error in a change, were: density 1% low and 5% (45 cases); Young's modulus 18% low and 21% (29 cases); index 1% high and 3% (34 cases); dielectric constant κ 3% low and 37% (76 cases); Tauc gap 13% low and 23% (31 cases, and 1 with no value). Over amorphous materials of all sorts, they were 1% high and 2% for 50 bond lengths, and 1% high and 13% for 53 coordination numbers. No formation energy or thermal conductivity was compared.", "properties": {"density": {"bar": "met", "least_change_taken_as_resolved": "12%"}, "Young's modulus": {"bar": "missed, with an error in a change of 21% (23% among films), against a bar of 11% and 64% for predicting no change", "least_change_taken_as_resolved": "26%"}, "refractive index": {"bar": "missed, with an error in a change of 4.1% among films, against a bar of 3.5% and 19% for predicting no change", "least_change_taken_as_resolved": "7%"}, "dielectric constant κ": {"bar": "missed, with an error in a change of 37% (45% among films), against a bar of 15% and 90% for predicting no change", "least_change_taken_as_resolved": "57%"}, "Tauc gap": {"bar": "missed, with an error in a change of 23%, against a bar of 9% and 39% for predicting no change", "least_change_taken_as_resolved": "26%"}, "mean bond length": {"bar": "missed, with an error in a change of 2.7% among films, against a bar of 2% and 22% for predicting no change", "least_change_taken_as_resolved": "4%"}, "mean coordination number": {"bar": "missed, with an error in a change of 13% (15% among films), against a bar of 10% and 69% for predicting no change", "least_change_taken_as_resolved": "17%"}}}, "atoms_in_the_cell": {"B": 22, "La": 10, "O": 62, "Si": 7}, "density_g_per_cm3": 3.722, "youngs_modulus_gpa": 67.46, "mean_coordination": 4.615, "mean_bond_length_angstrom": 1.955, "formation_energy_ev_per_atom": -2.997, "static_dielectric_constant": 9.166, "refractive_index": 1.703, "tauc_gap_ev": 6.641, "bulk_modulus_gpa": 63.929, "shear_modulus_gpa": 25.473, "electronic_dielectric_constant": 2.86, "hse06_gap_between_levels_at_gamma_ev": 6.137, "failures": [], "structure_from_the_learned_potential": {"cubic_cell_side_angstrom": 10.782, "positions_angstrom": {"B": [[9.734, 0.919, 4.856], [7.898, 3.335, 5.033], [4.296, 2.952, 1.408], [7.089, 7.097, 5.113], [1.66, 4.833, 9.746], [4.704, 1.951, 8.468], [10.27, 9.683, 6.29], [9.636, 1.955, 0.61], [3.101, 2.512, 6.53], [6.33, 0.522, 3.049], [4.699, 5.278, 2.128], [1.065, 0.131, 7.81], [0.86, 8.951, 4.388], [8.416, 2.007, 2.883], [2.381, 6.74, 8.641], [1.39, 8.867, 9.36], [6.915, 5.091, 6.427], [0.319, 8.263, 0.753], [1.511, 0.106, 2.986], [10.177, 6.493, 1.995], [2.528, 7.438, 5.234], [3.733, 10.681, 7.599]], "La": [[4.982, 7.815, 7.479], [6.394, 0.749, 10.73], [6.221, 0.552, 6.302], [7.918, 4.846, 1.65], [5.043, 4.561, 9.685], [2.261, 1.0, 10.327], [10.279, 6.28, 6.527], [1.349, 3.738, 1.791], [8.572, 9.117, 3.51], [8.344, 2.876, 8.293]], "O": [[2.521, 4.927, 10.754], [5.052, 0.489, 2.527], [7.773, 2.31, 5.874], [10.69, 1.768, 5.331], [5.655, 5.533, 1.222], [4.04, 4.066, 2.24], [9.558, 9.028, 7.364], [0.692, 10.297, 6.633], [0.582, 10.04, 3.574], [8.685, 1.7, 10.447], [2.453, 10.394, 2.148], [8.815, 6.255, 8.215], [4.129, 9.892, 6.603], [6.366, 6.324, 6.03], [6.341, 7.647, 4.06], [0.194, 1.769, 0.571], [9.342, 10.558, 5.521], [6.894, 9.147, 7.15], [3.62, 6.248, 8.543], [2.227, 3.328, 7.202], [6.059, 2.288, 8.819], [1.343, 8.393, 10.655], [10.377, 3.891, 7.304], [4.746, 0.396, 8.458], [9.031, 6.878, 2.604], [8.28, 7.039, 10.762], [9.163, 1.024, 3.613], [9.935, 8.98, 0.62], [3.751, 2.499, 9.313], [1.837, 6.724, 6.083], [1.3, 5.919, 8.916], [9.158, 2.618, 1.788], [6.271, 6.702, 9.104], [6.681, 10.558, 4.11], [2.023, 8.305, 4.26], [3.955, 7.485, 5.165], [4.418, 8.758, 2.702], [2.66, 1.986, 5.342], [4.259, 10.239, 0.335], [7.99, 9.337, 9.568], [4.384, 2.256, 6.96], [7.478, 9.367, 1.315], [0.837, 10.062, 9.066], [3.187, 2.196, 1.257], [0.462, 7.381, 1.783], [6.517, 4.434, 7.479], [8.015, 0.495, 7.911], [1.032, 3.615, 9.495], [10.289, 5.229, 1.503], [8.368, 7.368, 5.214], [2.161, 8.127, 8.487], [8.01, 3.21, 3.67], [7.891, 4.658, 5.498], [1.403, 1.436, 3.212], [0.468, 1.475, 8.173], [10.638, 8.575, 5.24], [5.477, 2.83, 0.761], [2.506, 0.393, 7.888], [7.201, 1.338, 2.351], [7.664, 4.664, 10.043], [1.085, 3.841, 4.093], [4.286, 6.166, 3.079]], "Si": [[0.809, 3.06, 7.943], [7.766, 6.192, 9.414], [4.057, 10.116, 1.911], [1.242, 2.347, 4.592], [4.73, 7.564, 3.713], [8.192, 9.674, 7.979], [8.379, 8.657, 0.205]]}}, "structure_relaxed_by_dft": {"cubic_cell_side_angstrom": 10.789, "positions_angstrom": {"B": [[9.739, 0.935, 4.862], [7.891, 3.37, 5.05], [4.272, 2.943, 1.403], [7.078, 7.135, 5.17], [1.648, 4.838, 9.719], [4.704, 1.955, 8.473], [10.285, 9.693, 6.285], [9.619, 1.948, 0.62], [3.1, 2.511, 6.523], [6.329, 0.507, 3.015], [4.691, 5.264, 2.17], [1.082, 0.124, 7.794], [0.845, 8.928, 4.368], [8.409, 2.031, 2.894], [2.401, 6.706, 8.558], [1.448, 8.85, 9.345], [6.9, 5.125, 6.466], [0.371, 8.268, 0.739], [1.503, 0.067, 2.96], [10.219, 6.516, 2.01], [2.522, 7.453, 5.273], [3.738, 10.699, 7.591]], "La": [[4.985, 7.865, 7.564], [6.365, 0.745, 10.751], [6.246, 0.57, 6.321], [7.928, 4.881, 1.678], [5.033, 4.574, 9.705], [2.224, 1.007, 10.316], [10.266, 6.325, 6.567], [1.313, 3.725, 1.751], [8.574, 9.134, 3.544], [8.338, 2.888, 8.326]], "O": [[2.52, 4.936, 10.724], [5.096, 0.404, 2.39], [7.786, 2.343, 5.896], [10.715, 1.774, 5.321], [5.659, 5.529, 1.275], [3.986, 4.069, 2.217], [9.584, 9.046, 7.379], [0.711, 10.304, 6.61], [0.557, 10.004, 3.529], [8.66, 1.685, 10.476], [2.461, 10.365, 2.133], [8.81, 6.284, 8.261], [4.133, 9.914, 6.59], [6.361, 6.373, 6.102], [6.331, 7.679, 4.111], [0.176, 1.759, 0.565], [9.353, 10.576, 5.528], [6.909, 9.171, 7.16], [3.631, 6.181, 8.447], [2.204, 3.313, 7.192], [6.06, 2.29, 8.828], [1.398, 8.383, 10.643], [10.357, 3.891, 7.305], [4.75, 0.395, 8.462], [9.089, 6.902, 2.652], [8.296, 7.064, 0.019], [9.155, 1.039, 3.623], [9.994, 8.985, 0.585], [3.749, 2.498, 9.327], [1.821, 6.755, 6.136], [1.303, 5.912, 8.862], [9.162, 2.637, 1.797], [6.265, 6.73, 9.168], [6.642, 10.59, 4.117], [2.012, 8.283, 4.265], [3.948, 7.516, 5.21], [4.404, 8.702, 2.681], [2.673, 1.992, 5.324], [4.216, 10.145, 0.259], [8.015, 9.342, 9.575], [4.382, 2.255, 6.966], [7.534, 9.408, 1.332], [0.88, 10.041, 9.04], [3.177, 2.164, 1.244], [0.504, 7.396, 1.78], [6.534, 4.459, 7.529], [8.05, 0.509, 7.915], [1.009, 3.616, 9.49], [10.305, 5.256, 1.494], [8.362, 7.404, 5.255], [2.229, 8.109, 8.475], [8.009, 3.239, 3.681], [7.849, 4.696, 5.503], [1.402, 1.396, 3.201], [0.463, 1.463, 8.177], [10.633, 8.578, 5.238], [5.465, 2.823, 0.778], [2.514, 0.422, 7.869], [7.193, 1.363, 2.357], [7.67, 4.683, 10.093], [1.096, 3.822, 4.034], [4.326, 6.123, 3.169]], "Si": [[0.785, 3.052, 7.935], [7.767, 6.215, 9.467], [4.046, 10.041, 1.847], [1.257, 2.334, 4.56], [4.723, 7.559, 3.754], [8.213, 9.694, 7.99], [8.425, 8.687, 0.213]]}}, "run_times": ["melt and quench on the learned potential PET-MAD-S 1.6 (with VASP's single points, to correct its pressure), 6 runs (101 atoms): 3,944 to 6,365 s each on 4 vCPUs (AMD EPYC, Intel Xeon).", "r²SCAN+rVV10 relaxation in VASP, 6 runs (101 atoms): 315 to 1,045 s each on 16 vCPUs (AMD EPYC, Intel Xeon).", "r²SCAN response to a field in VASP, 4 runs (101 atoms): 1,094 to 2,344 s each on 16 vCPUs (AMD EPYC, Intel Xeon).", "r²SCAN+rVV10 force constants in VASP, 4 runs (101 atoms): 788 to 1,355 s each on 16 vCPUs (AMD EPYC, Intel Xeon).", "r²SCAN+rVV10 elastic constants in VASP, 6 runs (101 atoms): 1,079 to 1,410 s each on 16 vCPUs (AMD EPYC, Intel Xeon).", "HSE06 levels in VASP, 4 runs (101 atoms): 135 to 265 s each on 16 vCPUs (AMD EPYC, Intel Xeon).", "r²SCAN optical spectrum in VASP, 4 runs (101 atoms): 467 to 1,040 s each on 16 vCPUs (AMD EPYC, Intel Xeon).", "r²SCAN response to a field in VASP (again, by damped steps, as the Born charges had missed their sum rule) (101 atoms): 2,265 s on 16 vCPUs (AMD EPYC)."]}